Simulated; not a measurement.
{"formula": "CaRuIrP2", "space_group": "P3_221", "property": "Bader charges", "method": {"name": "r²SCAN, with Bader's analysis of the density", "program": "our DFT code", "known_error": "In our tests on over 100 crystals, our DFT code's and VASP's mean charges of an element differed by 0.01 e in the median, and by about 0.3 e at most, in perchlorates, where our DFT code's match a calculation with all the electrons."}, "notes": ["A Bader charge is not an oxidation state: in a salt it's usually smaller, and in an alloy it also counts how the atoms share the space.", "Our own script averages the atoms' charges, and gives any maximum of the density on a bond between two like atoms of a non-metal or metalloid to those atoms.", "Electrons between the atoms, as in an electride, count as an atom's unless the density has a maximum there.", "The values leave out spin–orbit coupling."], "structure": {"cell": {"a": 6.608, "c": 6.989}, "sites": [["Ca", "3a", 0.396, 0, "2/3"], ["Ru", "3a", 0.8577, 0, "2/3"], ["Ir", "3b", 0.475, 0, "1/6"], ["P", "6c", 0.1079, 0.7756, 0.0401]], "relaxed_in": "r²SCAN", "starting_structure": "a calculated one, made by putting other elements into a structure from the Materials Project or the Crystallography Open Database and relaxing it with the learned potential PET-OMat"}, "values": {"mean_charges_e": {"Ca": 1.46, "Ru": -0.17, "Ir": -0.59, "P": -0.35}, "mean_basin_volumes_Å3": {"Ca": 13.4, "Ru": 17.9, "Ir": 22.9, "P": 16.9}}, "ground_state": {"method": "r²SCAN", "program": "our DFT code", "energy_above_hull_meV_per_atom": 43, "magnetic_order": "none"}, "run_times": {"this_property": ["Our DFT code, r²SCAN single point with Bader charges (15 atoms, 448 k-points): 25 s on 16 vCPUs (AMD EPYC)."]}}